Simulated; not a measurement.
{"material": "amorphous Si₄₁Ca₃₀Al₂₉ oxynitride with 29% N", "family": "silicate glasses and oxynitrides", "design": {"base": "Si", "second": "Ca", "second_percent": 30, "third": "Al", "third_percent": 29, "fourth": null, "fourth_percent": 0, "nitrogen": 29}, "nominal_atomic_percent": {"Al": 12.3, "Ca": 12.72, "N": 16.7, "O": 40.89, "Si": 17.39}, "method": "One cell of this glass, which learned potentials quenched from the melt and DFT then relaxed. One cell's values scatter about the glass's. Springs kept the hot anions from pairing. So fast a quench leaves more disorder than a real glass has, and the composition may really crystallise or unmix. VASP then calculated the cells in r²SCAN+rVV10 at one k-point, without spin. A cell counts as relaxed if no force is over 0.15 eV/Å. A learned potential proposes how the ions follow a strain or a field, and directions in which it slides are pinned. That can leave one cell's modulus a fifth too high. The moduli are Voigt's averages, an upper bound. Neighbours are counted within 1.32 times the cation's usual distance to its three nearest anions, and their means are over the cations. The mean bond length averages each kind of bond's median. The formation energy is from the elements' crystals and molecules, whose runs had their own cutoff and k-meshes, with no correction. The electrons' responses are plain r²SCAN's. The spectrum is of independent electrons on a finer mesh, with the empty bands raised by HSE06's shift. Tauc's line is fitted where α is 30,000 to 200,000 per cm, and no gap is given where it ends well below the cells' lowest transitions. The index is at 633 nm, from ε∞ in a finite field, with that spectrum's dispersion.", "check_against_measurements": {"summary": "Against measurements on dense films and bulk glasses of oxides and oxynitrides, this method's mean error, and its root-mean-square error in a change, were: density 1% low and 5% (45 cases); Young's modulus 18% low and 21% (29 cases); index 1% high and 3% (34 cases); dielectric constant κ 3% low and 37% (76 cases); Tauc gap 13% low and 23% (31 cases, and 1 with no value). Over amorphous materials of all sorts, they were 1% high and 2% for 50 bond lengths, and 1% high and 13% for 53 coordination numbers. No formation energy or thermal conductivity was compared.", "properties": {"density": {"bar": "met", "least_change_taken_as_resolved": "12%"}, "Young's modulus": {"bar": "missed, with an error in a change of 21% (23% among films), against a bar of 11% and 64% for predicting no change", "least_change_taken_as_resolved": "26%"}, "refractive index": {"bar": "missed, with an error in a change of 4.1% among films, against a bar of 3.5% and 19% for predicting no change", "least_change_taken_as_resolved": "7%"}, "dielectric constant κ": {"bar": "missed, with an error in a change of 37% (45% among films), against a bar of 15% and 90% for predicting no change", "least_change_taken_as_resolved": "57%"}, "Tauc gap": {"bar": "missed, with an error in a change of 23%, against a bar of 9% and 39% for predicting no change", "least_change_taken_as_resolved": "26%"}, "mean bond length": {"bar": "missed, with an error in a change of 2.7% among films, against a bar of 2% and 22% for predicting no change", "least_change_taken_as_resolved": "4%"}, "mean coordination number": {"bar": "missed, with an error in a change of 13% (15% among films), against a bar of 10% and 69% for predicting no change", "least_change_taken_as_resolved": "17%"}}}, "atoms_in_the_cell": {"Al": 11, "Ca": 13, "N": 17, "O": 40, "Si": 18}, "density_g_per_cm3": 2.749, "youngs_modulus_gpa": 81.784, "mean_coordination": 4.619, "mean_bond_length_angstrom": 2.009, "formation_energy_ev_per_atom": -2.585, "static_dielectric_constant": 11.684, "refractive_index": 1.726, "tauc_gap_ev": 5.118, "bulk_modulus_gpa": 69.966, "shear_modulus_gpa": 31.33, "electronic_dielectric_constant": 2.914, "hse06_gap_between_levels_at_gamma_ev": 3.777, "failures": [], "structure_from_the_learned_potential": {"cubic_cell_side_angstrom": 11.016, "positions_angstrom": {"Al": [[10.298, 2.21, 0.55], [0.534, 4.231, 9.847], [6.984, 7.471, 8.601], [7.512, 2.383, 9.997], [7.377, 10.026, 2.722], [3.614, 1.311, 0.759], [3.607, 3.419, 9.36], [6.169, 1.288, 4.58], [9.226, 7.583, 2.31], [3.784, 2.51, 3.806], [6.007, 2.77, 1.639]], "Ca": [[2.885, 0.845, 6.472], [0.112, 3.109, 4.671], [1.783, 10.067, 0.046], [9.693, 10.574, 4.833], [5.921, 10.71, 10.18], [9.187, 4.716, 8.182], [2.244, 4.01, 1.68], [3.937, 7.267, 3.063], [5.963, 4.925, 5.846], [3.474, 6.437, 8.469], [8.599, 4.898, 0.889], [5.509, 9.394, 5.75], [10.154, 7.629, 10.293]], "N": [[2.165, 4.696, 8.959], [8.333, 8.706, 3.506], [2.25, 5.751, 4.007], [5.21, 3.292, 8.266], [8.45, 7.054, 5.736], [4.792, 5.201, 10.104], [8.367, 4.323, 5.895], [0.069, 0.317, 3.189], [8.345, 7.269, 0.7], [8.4, 6.027, 3.408], [10.738, 5.479, 5.011], [10.539, 9.057, 1.592], [9.0, 1.831, 4.595], [8.63, 0.251, 2.229], [6.655, 2.166, 6.108], [0.136, 3.22, 8.252], [0.907, 8.274, 4.224]], "O": [[4.434, 1.268, 4.739], [3.454, 8.64, 5.379], [9.164, 2.544, 10.345], [6.897, 2.215, 3.083], [6.4, 8.292, 9.989], [5.987, 7.365, 4.469], [2.228, 8.453, 1.742], [6.513, 10.657, 4.138], [2.285, 10.703, 4.407], [1.963, 3.952, 6.13], [6.947, 1.283, 8.764], [10.333, 5.451, 10.053], [6.257, 5.965, 8.049], [7.149, 8.72, 7.313], [4.933, 0.452, 7.399], [6.43, 1.83, 0.261], [0.655, 8.932, 9.096], [2.708, 2.336, 8.107], [4.157, 4.023, 4.572], [0.079, 6.761, 2.513], [0.521, 1.512, 6.189], [2.411, 0.51, 1.786], [2.035, 2.26, 3.603], [4.38, 2.324, 2.148], [9.092, 2.013, 7.235], [0.56, 3.389, 0.374], [3.862, 10.977, 10.727], [3.271, 2.772, 10.927], [9.397, 2.845, 2.027], [7.398, 4.173, 9.612], [8.77, 7.237, 8.43], [10.883, 0.278, 8.3], [9.858, 9.227, 6.975], [6.262, 4.458, 1.298], [3.778, 5.466, 1.627], [10.797, 0.52, 0.51], [5.616, 7.027, 1.115], [1.356, 9.744, 6.611], [6.563, 9.46, 1.242], [3.829, 5.8, 6.404]], "Si": [[6.843, 7.981, 0.568], [10.676, 1.737, 7.535], [5.091, 5.495, 0.733], [8.566, 1.793, 2.982], [0.732, 6.451, 4.142], [2.003, 9.236, 5.134], [7.596, 7.358, 4.222], [10.24, 10.751, 1.848], [1.665, 0.647, 3.211], [1.724, 3.58, 7.722], [9.077, 5.582, 4.974], [8.667, 8.089, 7.003], [2.997, 4.984, 5.295], [8.287, 2.627, 5.906], [5.943, 4.627, 9.028], [5.876, 1.768, 7.602], [0.805, 8.332, 2.451], [0.213, 9.773, 7.81]]}}, "structure_relaxed_by_dft": {"cubic_cell_side_angstrom": 10.997, "positions_angstrom": {"Al": [[10.281, 2.212, 0.53], [0.551, 4.227, 9.828], [6.972, 7.466, 8.59], [7.502, 2.379, 9.974], [7.358, 10.013, 2.717], [3.612, 1.305, 0.759], [3.61, 3.429, 9.348], [6.148, 1.282, 4.571], [9.214, 7.58, 2.301], [3.78, 2.514, 3.801], [6.001, 2.761, 1.639]], "Ca": [[2.88, 0.843, 6.469], [0.115, 3.098, 4.665], [1.775, 10.063, 0.058], [9.69, 10.581, 4.829], [5.904, 10.692, 10.142], [9.173, 4.675, 8.189], [2.233, 3.991, 1.684], [3.939, 7.248, 3.049], [5.957, 4.961, 5.828], [3.472, 6.443, 8.443], [8.581, 4.904, 0.933], [5.491, 9.373, 5.736], [10.148, 7.601, 10.278]], "N": [[2.17, 4.695, 8.937], [8.322, 8.698, 3.498], [2.239, 5.739, 3.992], [5.201, 3.288, 8.24], [8.432, 7.037, 5.723], [4.776, 5.184, 10.086], [8.347, 4.318, 5.901], [0.071, 0.322, 3.181], [8.326, 7.266, 0.691], [8.388, 6.013, 3.4], [10.72, 5.464, 5.015], [10.512, 9.042, 1.592], [8.994, 1.846, 4.583], [8.614, 0.254, 2.231], [6.642, 2.149, 6.093], [0.147, 3.213, 8.228], [0.9, 8.258, 4.218]], "O": [[4.417, 1.268, 4.738], [3.444, 8.603, 5.376], [9.162, 2.534, 10.288], [6.88, 2.206, 3.085], [6.371, 8.286, 9.97], [5.973, 7.347, 4.457], [2.224, 8.423, 1.735], [6.499, 10.635, 4.135], [2.284, 10.676, 4.404], [1.966, 3.934, 6.104], [6.938, 1.282, 8.743], [10.32, 5.437, 10.037], [6.237, 5.966, 8.032], [7.137, 8.714, 7.295], [4.918, 0.444, 7.387], [6.434, 1.821, 0.265], [0.66, 8.907, 9.088], [2.717, 2.333, 8.09], [4.167, 4.032, 4.552], [0.065, 6.747, 2.513], [0.508, 1.484, 6.171], [2.415, 0.508, 1.788], [2.033, 2.256, 3.608], [4.375, 2.311, 2.145], [9.073, 2.015, 7.223], [0.565, 3.387, 0.375], [3.857, 10.946, 10.714], [3.272, 2.765, 10.91], [9.374, 2.843, 2.007], [7.381, 4.168, 9.6], [8.757, 7.225, 8.419], [10.859, 0.276, 8.301], [9.845, 9.211, 6.966], [6.255, 4.45, 1.3], [3.769, 5.441, 1.635], [10.781, 0.521, 0.506], [5.597, 7.013, 1.114], [1.363, 9.721, 6.612], [6.538, 9.45, 1.244], [3.821, 5.794, 6.391]], "Si": [[6.819, 7.973, 0.567], [10.654, 1.733, 7.527], [5.077, 5.479, 0.729], [8.55, 1.795, 2.975], [0.724, 6.438, 4.136], [1.997, 9.213, 5.128], [7.586, 7.348, 4.206], [10.218, 10.736, 1.844], [1.667, 0.646, 3.212], [1.734, 3.578, 7.705], [9.058, 5.564, 4.969], [8.652, 8.071, 6.985], [2.993, 4.977, 5.275], [8.267, 2.625, 5.895], [5.928, 4.62, 9.005], [5.861, 1.767, 7.584], [0.796, 8.317, 2.446], [0.215, 9.756, 7.805]]}}, "run_times": ["melt and quench on the learned potential PET-MAD-S 1.6 (with VASP's single points, to correct its pressure), 6 runs (97 to 101 atoms): 6,292 to 8,273 s each on 4 vCPUs (AMD EPYC).", "r²SCAN+rVV10 relaxation in VASP, 6 runs (97 to 101 atoms): 165 to 512 s each on 16 vCPUs (AMD EPYC, Intel Xeon).", "r²SCAN response to a field in VASP, 4 runs (97 to 101 atoms): 921 to 1,752 s each on 16 vCPUs (AMD EPYC, Intel Xeon).", "r²SCAN+rVV10 force constants in VASP, 4 runs (97 to 101 atoms): 494 to 1,217 s each on 16 vCPUs (AMD EPYC, Intel Xeon).", "r²SCAN+rVV10 elastic constants in VASP, 6 runs (97 to 101 atoms): 445 to 934 s each on 16 vCPUs (AMD EPYC, Intel Xeon).", "HSE06 levels in VASP, 4 runs (97 to 101 atoms): 94 to 353 s each on 16 vCPUs (AMD EPYC, Intel Xeon).", "r²SCAN optical spectrum in VASP, 4 runs (97 to 101 atoms): 410 to 772 s each on 16 vCPUs (AMD EPYC)."]}